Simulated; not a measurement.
{"material": "amorphous Ge₅₀S₃₅Te₁₅", "nominal_atomic_percent": {"Ge": 50.0, "S": 35.0, "Te": 15.0}, "how_its_cells_were_made": "A learned potential (a NEP) cooled 6 melts of about 100 atoms (starting temperature 1200 K) at 0.7 K/ps, under 0.3 GPa, and another, PET-MAD, annealed them. VASP, in r²SCAN+rVV10 without spin, then relaxed each glass's atoms and volume at 0 K. The melts were cooled under a load, which was chosen to bring six trial glasses near their measured densities. So fast a quench leaves more disorder than a real glass has, and the composition may really crystallise or unmix.", "cell": "Number 2 of 6. One cell's values scatter about the glass's.", "atoms_in_the_cell": {"Ge": 50, "S": 35, "Te": 15}, "structure": {"method": "A learned potential's quench, last relaxed in r²SCAN+rVV10 by our DFT code.", "cubic_cell_side_angstrom": 13.681, "positions_angstrom": {"Ge": [[11.79, 6.92, 7.57], [4.87, 10.42, 10.33], [3.46, 0.22, 0.76], [2.83, 9.94, 4.29], [3.42, 4.52, 9.62], [7.91, 9.81, 4.42], [11.06, 8.66, 11.12], [1.28, 8.2, 7.05], [5.73, 3.75, 4.97], [6.73, 0.63, 2.51], [3.91, 6.27, 0.83], [2.16, 11.79, 0.81], [5.43, 9.89, 1.83], [13.45, 6.1, 0.26], [3.52, 2.37, 13.11], [12.5, 3.32, 7.88], [12.84, 4.78, 10.14], [5.76, 7.45, 2.03], [1.1, 11.05, 2.9], [5.86, 1.55, 12.82], [4.79, 1.8, 7.66], [9.85, 2.26, 8.02], [9.22, 13.54, 8.64], [9.69, 11.52, 7.2], [0.26, 5.81, 4.49], [12.65, 10.07, 13.52], [10.57, 1.1, 3.97], [11.7, 4.99, 12.39], [3.98, 3.84, 1.32], [1.65, 10.18, 11.04], [1.37, 11.91, 7.86], [3.72, 2.83, 3.59], [8.42, 5.52, 7.32], [10.94, 8.17, 2.33], [1.53, 1.24, 9.18], [8.14, 9.79, 8.21], [8.37, 12.59, 11.73], [4.42, 6.79, 12.07], [1.34, 2.07, 6.1], [1.29, 2.96, 12.31], [11.72, 12.59, 4.32], [12.16, 11.38, 6.63], [12.59, 10.02, 2.26], [3.12, 7.51, 4.05], [9.16, 2.27, 5.63], [12.67, 1.48, 1.03], [11.71, 8.94, 5.97], [7.49, 7.28, 10.59], [8.91, 8.49, 0.72], [9.85, 3.37, 1.84]], "S": [[5.44, 13.16, 13.54], [3.96, 0.62, 2.95], [2.11, 6.93, 2.09], [5.22, 6.85, 4.14], [10.08, 8.27, 4.5], [2.72, 10.08, 6.53], [1.31, 4.93, 11.21], [7.65, 1.36, 11.53], [1.49, 3.15, 4.16], [0.54, 3.28, 0.73], [13.27, 6.83, 9.27], [10.31, 13.02, 10.51], [12.86, 1.45, 6.44], [4.56, 3.99, 6.95], [10.06, 6.18, 8.73], [2.37, 6.37, 5.83], [3.59, 2.1, 9.9], [2.95, 11.81, 9.84], [0.07, 1.65, 11.05], [6.3, 7.91, 12.54], [13.63, 8.29, 4.96], [3.0, 0.67, 6.43], [7.86, 6.84, 2.1], [4.79, 10.9, 3.77], [11.92, 2.7, 3.02], [13.23, 8.19, 12.45], [5.01, 4.73, 11.39], [1.26, 3.43, 7.91], [12.31, 5.11, 6.25], [8.75, 11.84, 5.18], [10.58, 10.32, 12.75], [8.34, 9.51, 10.41], [11.93, 6.15, 2.15], [9.25, 1.0, 2.1], [11.14, 11.73, 2.3]], "Te": [[5.86, 11.09, 7.77], [8.97, 4.75, 4.88], [10.69, 2.67, 13.0], [6.59, 3.18, 1.19], [7.81, 10.94, 1.82], [7.75, 3.57, 8.93], [0.51, 13.4, 3.71], [6.66, 13.25, 9.55], [9.6, 6.53, 12.38], [3.48, 8.0, 9.89], [6.77, 1.18, 5.25], [13.3, 10.35, 9.24], [3.69, 9.95, 13.49], [0.29, 12.2, 12.73], [6.98, 7.68, 7.08]]}}, "density": {"method": "The volume that VASP's r²SCAN+rVV10 gave after the learned potential's quench.", "known_error": "It was about 4% under the measured density in 32 chalcogenide glasses and films.", "g_per_cm3": 4.32}, "thermal_conductivity": {"method": "Calculated by the harmonic theory of Allen and Feldman, in r²SCAN+rVV10 without spin, by our plane-wave PAW DFT code. That relaxed the cell's atoms again at its volume, to 0.003 eV/Å, and found its force constants by perturbation theory, at 300 eV and Γ. They were interpolated to 4×4×4 wavevectors. The long-ranged forces of the Born charges are left out in this cell, where the filled and empty levels at that k-point, which may be a defect's, lie within 0.5 eV, and the levels there are smeared by 0.05 eV. A mode's diffusivity sums its couplings to the others by the heat flux, and we gave that sum's delta function a Gaussian's standard deviation of 0.49 meV, which is four spacings of the lower half of the modes. The modes have Bose–Einstein statistics, and the structure is frozen at every temperature. Anharmonicity, the long free paths of sound waves, any electrons' heat and a film's interfaces are left out.", "known_error": "It usually reads low, and it failed its check on changes. For about 35 chalcogenide glasses and films at room temperature, it gave a median of about 0.75 of the measured value, and 0.6 to 1.15 for eight in ten. Most bulk selenides read about 0.7, as did Ge₂Sb₂Te₅, the best-measured film, while one laboratory's films and two Te-rich glasses mostly read high. It followed the changes among bulk Ge–Ga–Se glasses, but among like tellurides it did worse than assuming none. Other temperatures are unchecked, and many such glasses soften or crystallise below 600 K.", "at_300_k_w_per_m_k": 0.216, "along_x_y_and_z_at_300_k_w_per_m_k": [0.223, 0.193, 0.232], "by_temperature_w_per_m_k": {"100 K": 0.186, "150 K": 0.203, "200 K": 0.21, "250 K": 0.214, "300 K": 0.216, "400 K": 0.218, "500 K": 0.219, "600 K": 0.22}}, "run_times": ["r²SCAN+rVV10 relaxation, perturbation theory and Allen–Feldman sums in our DFT code (100 atoms): 592 s on 16 vCPUs (AMD EPYC)."]}